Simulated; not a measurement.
{"formula": "Rh2(SO4)3", "space_group": "R-3", "property": "orbital make-up of the electronic states", "method": {"name": "r²SCAN, with Löwdin's projections of the states", "program": "our DFT code", "known_error": "In our tests on 61 crystals, our DFT code and VASP agreed within 0.05 eV on a centre and 1 point on a share nine times in ten, but another choice of orbitals often changes a share by 10 to 60% of itself, and typically moves a centre by 0.1 eV, or by 0.3 for an early metal's d and 0.7 for a metal's p."}, "notes": ["Our DFT code projects the states on free atoms' orbitals, made orthogonal by Löwdin's method, and our own script averages over energy, so counts and shares are approximate.", "A shell's centre is the mean energy of the middle 80% of its filled states, over all its element's atoms, and its marks are the means around their 10% and 90% points. Its count includes its share of the bonds, so a formally empty shell has one too.", "What a shell has below the lowest energy that is counted, as in the 2s bands of N, O and F, is left out, so its count can be short.", "Energies are from the valence-band top, and states are counted down to −12 eV. A shell may have gaps between its marks, so its centre is a mean and needn't be a level. Weight in a distant band can pull a mark far out, and the centre too.", "The shares of the highest filled and the lowest empty state are means over any states that are degenerate with them. Those within 0.3 eV can differ, since a flatter band nearby can outweigh that state.", "The rest of the states lies in shells that aren't named, such as most elements' outer s, or in no orbital, as between the atoms. Most metals' empty p shells aren't projected on, so their neighbours' counts and shares take in part of that weight.", "The remaining notes are on the crystal's structure and ground state.", "In our tests on compounds of Rh, Ir, Pd, Pt or Au with oxygen or a halogen, the gap in r²SCAN was typically 30 to 50% narrower than HSE06's, which may itself be too wide."], "values": {"filled_shells": {"Rh 4d": {"electrons_per_atom": 7.3, "centre_eV": -2.03, "lower_mark_eV": -7.0, "upper_mark_eV": -0.2}, "S 3p": {"electrons_per_atom": 1.2, "centre_eV": -7.53, "lower_mark_eV": -8.6, "upper_mark_eV": -3.6}, "O 2p": {"electrons_per_atom": 4.8, "centre_eV": -4.37, "lower_mark_eV": -8.6, "upper_mark_eV": -1.5}}, "shares_within_0.3_eV_of_the_valence_band_top_percent": {"Rh 4d": 59, "O 2p": 38, "the rest": 2}, "shares_within_0.3_eV_of_the_conduction_band_bottom_percent": {"Rh 4d": 61, "O 2p": 25, "S 3p": 2, "the rest": 12}, "shares_of_the_highest_filled_state_percent": {"Rh 4d": 57, "O 2p": 41, "the rest": 2}, "shares_of_the_lowest_empty_state_percent": {"Rh 4d": 62, "O 2p": 22, "S 3p": 3, "the rest": 12}}, "structure": {"cell": {"a": 8.128, "c": 22.187}, "sites": [["Rh", "6c", 0, 0, 0.1432], ["Rh", "6c", 0, 0, 0.346], ["S", "18f", 0.0021, 0.2933, 0.7495], ["O", "18f", 0.0021, 0.7873, 0.1909], ["O", "18f", 0.0529, 0.2163, 0.0869], ["O", "18f", 0.0976, 0.2357, 0.3999], ["O", "18f", 0.0963, 0.5279, 0.3701]], "relaxed_in": "r²SCAN", "starting_structure": "a calculated one from the Materials Cloud three-dimensional crystals database, as copied in the data set Massive Atomic Diversity"}, "ground_state": {"method": "r²SCAN", "program": "our DFT code", "energy_above_hull_meV_per_atom": 0, "magnetic_order": "none"}, "run_times": {"this_property": ["Our DFT code, r²SCAN single point with density of states (34 atoms, 4×4×4 k-mesh, 9×9×9 k-mesh for the density of states): 44 s on 16 vCPUs (AMD EPYC)."]}}